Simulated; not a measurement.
{"fragment": "CH2CH", "formula": "C2H3", "face": "TiN(100)", "about": "Part of a network of reactions for the thermal atomic layer deposition of TiN on itself. The slab was cut from the crystal at rev-vdW-DF2's lattice (a = 4.230 Å), and is 6.4 Å thick, with its lowest 50% of atoms held and N and Ti outermost. In rev-vdW-DF2 it had the lowest surface energy of 6 endings with the film's own formula, of 6 low-index faces that aren't polar, each in its smallest cell. In rev-vdW-DF2's tests of this slab with Cl, CO and an adatom, a finer k-mesh than the energies' moved an energy of adsorption by up to 0.03 eV (1.4%), a wider cell (where the site was the same) by 0.010 eV (0.5%), and more held layers by 0.12 eV (6.2%), where the percentages are of those energies' mean size. Its low work function can bring the program's warning of density in the vacuum, but 7.5 Å more vacuum moved the energies of NH₃, NH₂ and Br by under 0.001 eV (0.1% of their binding). Vibrations are taken on a rigid slab, so by the reduced mass the stretch of a bond to one of its N, other than H's, can be a quarter or more too low.", "method": "Plane-wave PAW DFT. rev-vdW-DF2 made the structures and vibrations, from starts that learned potentials proposed, and r²SCAN+rVV10, optB88-vdW and RPBE are single points on those structures. optB88-vdW is close kin to rev-vdW-DF2, so their agreement shows little, and RPBE has no dispersion, so it binds large fragments too weakly. A star marks what is adsorbed. Each fragment is alone in its cell on a clean face, where a film that grows is crowded and rough. Energies are electronic, with no zero-point energy unless they say so. The slab is Ti48N48, with its lowest 48 atoms held, in a cell of 1.07 nm² by 25 Å, with a dipole correction. Its k-mesh is 2×2 shifted for structures and 3×3 for energies, which are extrapolated from a Gaussian smearing of 0.2 eV. Each energy had a search for lower electronic states. rev-vdW-DF2's also tested for a magnet, and the other methods have spin only where it found one. Free molecules and solids were relaxed in rev-vdW-DF2 too, in cells and meshes of their own, and each method has one cutoff for them and the slab. Atoms count as bonded within 1.22 times the sum of their covalent radii plus 0.1 Å, and hollows of different stacking aren't told apart. Wavenumbers are with the slab held still, so by the reduced mass the stretch of a bond to one of its atoms is too low, by up to about half where that atom is much the lighter.", "search": "The learned potential PET-MAD relaxed 40 starts, which were made by docking it at random sites. It then tried 16 changes to the lowest. Another learned potential relaxed 96 more starts. DFT relaxed 2 of the proposed structures.", "known_errors": ["Against 9 binding energies of H, O and small molecules on Ru, Rh and Ir, derived from measurements, the mean absolute error was 0.33 eV (29% of the mean size) in rev-vdW-DF2, 0.49 (43%) in r²SCAN+rVV10, 0.33 (29%) in optB88-vdW and 0.29 (25%) in RPBE. In rev-vdW-DF2, all of them were too strong. RPBE's error is mostly that of NH₃ and two alkanes, which it binds too weakly or not at all. In rev-vdW-DF2, 7 differences between them of over 0.2 eV (0.61 on average) were 25% off, and 100% had the right sign. So rev-vdW-DF2 missed our pass mark (0.2 eV and 25%, with differences under 50% off and 85% right in sign). Trends between faces are barely tested. No measured case had a halogen, a precursor or a large ligand, or was on Mo or a compound.", "A random 75 early fragments were searched again, about three times as hard and from another seed. In rev-vdW-DF2 that found a state over 0.1 eV lower (3% of a mean formation energy) in 6 of them, by at most 0.8 eV. The larger ones among them had had about 50 to 65 starts on PET-MAD, where later ones have 112."], "formation_energy_eV": {"reaction": "2 CH4(g) → CH2CH* + 2.5 H2(g)", "rev-vdW-DF2": 2.69, "r²SCAN+rVV10": 2.78, "optB88-vdW": 2.54, "RPBE": 3.13, "range": "0.59 eV, 21% of their mean size (0.24 eV without RPBE)", "signs": "agree"}, "in_rev-vdW-DF2": {"bonded": "C to 1 Ti", "bonds_to_the_slab_Å": {"C1–Ti(s)": [2.16]}, "own_bonds_Å": {"C1–H2": 1.11, "C1–C3": 1.34, "C3–H4": 1.1, "C3–H5": 1.1}, "bader_charge_e": -0.57, "bader_charges_e": {"C1": -0.39, "H2": -0.03, "C3": -0.12, "H4": -0.01, "H5": -0.03}, "work_function_eV": {"clean": 3.17, "with_it": 3.67}, "d_band_centre_of_the_bonded_atoms_when_clean_eV": 0.8, "largest_move_of_a_slab_atom_Å": 0.24, "wavenumbers_cm-1": "46 79 94 236 390 415 906 935 1000 1205 1369 1540 2905 2960 3021", "poses_and_their_eV_above_it_on_the_structures_mesh": [["C to 1 Ti", 0.0], ["C to 1 N and 2 Ti; C to 1 Ti", 0.38]], "structure_Å": "C1 0.00 0.00 2.24; H2 -0.95 -0.18 2.78; C3 1.06 0.21 3.04; H4 1.01 0.20 4.13; H5 2.07 0.40 2.63; Ti(s) -0.11 -0.03 0.08"}, "run_times": ["a search for a fragment's poses with the learned potential PET-MAD (101 atoms): 144 s on 16 vCPUs (AMD EPYC).", "relaxations with a learned potential, and not DFT (101 atoms): 11 s on one shared H100.", "rev-vdW-DF2 relaxation of a slab, 3 runs (96 to 101 atoms): 72 to 200 s each on 16 vCPUs (AMD EPYC, Intel Xeon).", "rev-vdW-DF2 single point on a slab, with a search for lower electronic states, 3 runs (96 to 101 atoms): 53 to 719 s each on 16 vCPUs (AMD EPYC, Intel Xeon).", "r²SCAN+rVV10 single point on a slab, with a search for lower electronic states, 2 runs (96 to 101 atoms): 141 to 188 s each on 16 vCPUs (AMD EPYC).", "optB88-vdW single point on a slab, with a search for lower electronic states, 2 runs (96 to 101 atoms): 53 to 110 s each on 16 vCPUs (AMD EPYC, Intel Xeon).", "RPBE single point on a slab, with a search for lower electronic states, 2 runs (96 to 101 atoms): 50 to 125 s each on 16 vCPUs (AMD EPYC, Intel Xeon).", "rev-vdW-DF2 force constants of an adsorbate by finite differences in the DFT code (101 atoms): 546 s on 16 vCPUs (AMD EPYC)."]}